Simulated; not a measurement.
{"conductor": "NiSi (MnP type)", "space_group": "Pnma", "boundary": "(101) twin boundary", "disorientation_deg": 85, "guest": "W in place of Si", "series": ["The resistance that guests add to the (101) twin boundary of NiSi (MnP type)", "The resistance that W adds to conductors' grain boundaries"], "method": "Landauer transmission at zero bias between two semi-infinite perfect crystals, from plane-wave PAW DFT in our DFT code, in r²SCAN, PBEsol and LAK (the meta-GGA of Lebeda, Aschebrock and Kümmel), all on one structure. The junction's potential comes from a slab of 212 atoms, with about 15 Å or more of each crystal, k-points that span 38 Å or more, a Gaussian smearing of 0.1 eV and no search for lower electronic states. Each crystal's potential comes from a bulk run of its own. The plane waves fade out smoothly around 480 eV in r²SCAN, 360 eV in PBEsol and 570 eV in LAK. The conductance per area, G, is averaged over the electrons' energies at 300 K, with the atoms at rest, and is summed over 451 inequivalent k-points in r²SCAN, which the program refined. With G₁ and G₂ the perfect crystals' ballistic conductances, the specific resistance is 1/G − (1/G₁ + 1/G₂)/2, a formula that takes the arriving electrons' directions to be randomised. 1 fΩ m² is 10⁻¹⁵ Ω m². Those sizes and methods are of the cell with 1.98 guests per nm². The clean boundary has the same cutoffs, in its own repeat.", "structure_found_by": "The clean boundary is flat, ordered and at 0 K. 978 trials on interatomic potentials, ranked by the learned potential PET-MAD, proposed its forms, at the crystal's own composition. r²SCAN relaxed the best in a periodic bicrystal, whose boundaries are about 13 Å apart, and this is the lowest that ended soundly, or the simplest that ties with it. It was then set between two perfect crystals at r²SCAN's lattice, which were held at the offset of that bicrystal's grains, and r²SCAN relaxed the 20 Å between them again, in a slab with about 7 Å or more of each. At 0.99 guests per nm², a learned potential proposed the guest's sites, r²SCAN relaxed 8 of them, and the lowest sound one was taken. Each denser cell starts from that site in a smaller repeat, with no new search, so it needn't be the lowest form at its coverage, and whether it would form wasn't calculated. Every cell was relaxed as a bicrystal with guests at one of its two boundaries, whose grains could part and slide, and then between perfect crystals as the clean one was. The guests are an ordered array, and not a random one. The dilute guest had no moment over 0.1 μB, so no cell has spin.", "tests": "On 15 ordered grain boundaries in 11 conductors, 25 Å of each crystal in the slab changed the resistance by at most 0.5%. Relaxing a region about 10 Å thicker around each of those boundaries changed its resistance by at most 2%. As a second code, SIESTA with TBtrans repeated 200 of our smaller ordered boundaries in PBEsol, on the same structures and by the same formula. Of those, 95 had a guest, and 183 were drawn at random. It gave no result on 2 more. Our DFT code's whole resistance differed from SIESTA's by a median 1.3%, and by at most 20%. In seven null tests, in which the guest was the host's own atom in a shaken supercell, the resistance came within 1.5% of the clean boundary's, and our margin for a real change is twice that. Without the refined run, what the guests add in the main method moved by a median 0.2% of the clean boundary's resistance, and by at most 3%, in 51 cells of 19 cases. A null test at copper's coherent twin was then 3.6% off, so without that run the margin is 7% at a boundary that reflects under a tenth.", "lab_check": "We found no usable measurement of what a known amount of an impurity adds to a boundary's resistance. On elemental metals' clean boundaries this method missed its lab check, as in earlier studies, since real polycrystals resisted up to several times as much.", "doubts": ["Some of these results are doubtful; see the notes after them."], "the_dilute_site": {"about": "In r²SCAN, PBEsol and RPBE, on r²SCAN's structures, scaled to each method's lattice, at a fixed length and at 0 K. A negative energy favours the boundary over the guest's lowest such site in the bulk. In 20 tests, twice the area moved such an energy by about 0.04 eV on average (3 to 6% of the mean size), and by 0.2 eV at most. The lab check above isn't of these energies.", "sort": "in place of Si", "distance_from_the_boundary's_plane_A": 0.33, "segregation_energy_eV": {"r²SCAN": -1.39, "PBEsol": -1.28, "RPBE": -1.17}}, "by_coverage": [{"guests_per_nm2": 0.99, "guests'_spacing_along_their_rows_and_between_those_A": [10.1, 10.0], "doubts": ["Some of these results are doubtful; see the notes after them."], "results": {"r²SCAN": {"specific_resistance_fOhm_m2": 1.88, "conductance_per_fOhm_m2": 0.2871, "perfect_crystal's_ballistic_conductance_per_fOhm_m2": 0.623, "percent_of_channels_reflected": 54.0, "program's_estimate_of_the_k_sum's_error_in_the_conductance_percent": 0.8}, "PBEsol": {"specific_resistance_fOhm_m2": 1.82, "conductance_per_fOhm_m2": 0.2939, "perfect_crystal's_ballistic_conductance_per_fOhm_m2": 0.632, "percent_of_channels_reflected": 53.5, "program's_estimate_of_the_k_sum's_error_in_the_conductance_percent": 0.7}, "LAK": {"specific_resistance_fOhm_m2": 1.96, "conductance_per_fOhm_m2": 0.2797, "perfect_crystal's_ballistic_conductance_per_fOhm_m2": 0.618, "percent_of_channels_reflected": 54.7, "program's_estimate_of_the_k_sum's_error_in_the_conductance_percent": 0.8}}, "clean_boundary's_specific_resistance_fOhm_m2": {"r²SCAN": 1.67, "PBEsol": 1.61, "LAK": 1.75}, "added_resistance_fOhm_m2": {"r²SCAN": 0.2, "PBEsol": 0.21, "LAK": 0.2}, "added_as_percent_of_the_clean": {"r²SCAN": 12, "PBEsol": 13, "LAK": 12}, "agreement": "All 3 methods with a value have it raise the resistance, by 12% to 13%.", "in_r²SCAN": {"guest's_neighbours_within_1.25_times_its_shortest_bonds_A": {"Ni": [2.4, 2.46, 2.46, 2.48, 2.48, 2.94], "Si": [2.77, 2.77, 2.94, 3.02, 3.02]}, "widening_over_the_clean_boundary_A": 0.02, "grains'_slide_from_the_start_A": 0.02, "largest_change_in_a_distance_under_3.5_A_from_the_start_A": 0.01, "guest's_Bader_charge_e": 0.87}, "notes_on_the_results": {"doubts": ["In r²SCAN and PBEsol and LAK this cell or the clean one lacks the second, refined self-consistent run, so their difference is less sure."]}}, {"guests_per_nm2": 1.98, "guests'_spacing_along_their_rows_and_between_those_A": [6.7, 7.6], "doubts": ["Some of these results are doubtful; see the notes after them."], "results": {"r²SCAN": {"specific_resistance_fOhm_m2": 2.49, "conductance_per_fOhm_m2": 0.2447, "perfect_crystal's_ballistic_conductance_per_fOhm_m2": 0.625, "percent_of_channels_reflected": 60.8, "program's_estimate_of_the_k_sum's_error_in_the_conductance_percent": 0.8}, "PBEsol": {"specific_resistance_fOhm_m2": 2.35, "conductance_per_fOhm_m2": 0.2544, "perfect_crystal's_ballistic_conductance_per_fOhm_m2": 0.633, "percent_of_channels_reflected": 59.8, "program's_estimate_of_the_k_sum's_error_in_the_conductance_percent": 0.8}, "LAK": {"specific_resistance_fOhm_m2": 2.61, "conductance_per_fOhm_m2": 0.2366, "perfect_crystal's_ballistic_conductance_per_fOhm_m2": 0.619, "percent_of_channels_reflected": 61.8, "program's_estimate_of_the_k_sum's_error_in_the_conductance_percent": 0.9}}, "clean_boundary's_specific_resistance_fOhm_m2": {"r²SCAN": 1.67, "PBEsol": 1.61, "LAK": 1.75}, "added_resistance_fOhm_m2": {"r²SCAN": 0.81, "PBEsol": 0.74, "LAK": 0.86}, "added_as_percent_of_the_clean": {"r²SCAN": 48, "PBEsol": 46, "LAK": 49}, "agreement": "All 3 methods with a value have it raise the resistance, by 46% to 49%.", "in_r²SCAN": {"guest's_neighbours_within_1.25_times_its_shortest_bonds_A": {"Ni": [2.41, 2.47, 2.47, 2.51, 2.51, 2.95, 3.05], "Si": [2.83, 2.83, 2.89, 2.94, 2.94]}, "widening_over_the_clean_boundary_A": 0.03, "grains'_slide_from_the_start_A": 0.18, "largest_change_in_a_distance_under_3.5_A_from_the_start_A": 0.26, "guest's_Bader_charge_e": 0.88}, "notes_on_the_results": {"doubts": ["In r²SCAN and PBEsol and LAK this cell or the clean one lacks the second, refined self-consistent run, so their difference is less sure."]}}], "the_boundary": {"about": "In r²SCAN, for the clean boundary in the periodic bicrystal. A bond joins unlike atoms within 2.94 Å. An atom is disturbed if its neighbours lie, as a root mean square, over a tenth of the shortest bond from their places in either grain.", "lattice_constants_A": [5.111, 3.345, 5.569], "energy_J_m2": 0.573, "excess_volume_A3_per_A2": 0.15, "repeat's_area_A2": 50.6, "the_boundary's_plane_is": "a glide plane", "disturbed_atoms_per_nm2": 39.6, "net_bonds_missing_per_nm2": 7.9, "shortest_distances_A": {"bicrystal": {"Ni–Ni": 2.54, "Ni–Si": 2.23, "Si–Si": 2.62}, "bulk": {"Ni–Ni": 2.64, "Ni–Si": 2.26, "Si–Si": 2.65}}}, "structure_at_1.98_guests_per_nm2": {"guest's_place_among_the_atoms_between_counted_from_0": 38, "repeat_in_the_plane_A": [[6.6893, 0.0, 0.0], [0.0, 7.5588, 0.0]], "lower_crystal": {"fills_the_heights_below_A": 3.571, "vectors_A": [[3.3447, 0.0, 0.0], [0.0, 7.5588, 0.0], [0.0, -3.4559, 3.7655]], "atoms_A": [["Ni", 5.853, 4.37, 5.521], ["Ni", 7.525, 0.644, 5.463], ["Ni", 7.525, -0.583, 7.806], ["Ni", 5.853, 3.143, 7.864], ["Si", 5.853, 1.294, 3.885], ["Si", 7.525, 2.853, 6.304], ["Si", 7.525, 2.493, 9.442], ["Si", 5.853, 0.933, 7.023]]}, "atoms_between_A": [["Si", 5.854, 1.295, 3.885], ["Si", 2.507, 1.295, 3.885], ["Ni", 0.836, 2.871, 4.048], ["Ni", 4.18, 2.874, 4.042], ["Ni", 5.848, 6.601, 4.099], ["Ni", 2.512, 6.601, 4.099], ["Ni", 0.835, 0.645, 5.474], ["Ni", 4.18, 0.644, 5.464], ["Ni", 5.85, 4.369, 5.521], ["Ni", 2.51, 4.369, 5.521], ["Si", 0.835, 5.945, 5.66], ["Si", 4.18, 5.954, 5.694], ["Si", 0.835, 2.86, 6.318], ["Si", 4.18, 2.859, 6.304], ["Si", 5.841, 0.936, 7.032], ["Si", 2.519, 0.936, 7.032], ["Si", 5.849, 5.393, 7.655], ["Si", 2.511, 5.393, 7.655], ["Ni", 0.836, 6.982, 7.775], ["Ni", 4.179, 6.969, 7.831], ["Ni", 5.84, 3.139, 7.874], ["Ni", 2.519, 3.138, 7.874], ["Ni", 0.836, 4.779, 9.197], ["Ni", 4.179, 4.769, 9.227], ["Ni", 5.806, 0.951, 9.285], ["Ni", 2.553, 0.951, 9.284], ["Si", 0.835, 2.468, 9.424], ["Si", 4.18, 2.539, 9.529], ["Si", 0.835, 7.0, 9.997], ["Si", 4.18, 6.969, 10.149], ["Si", 5.856, 5.08, 10.825], ["Si", 2.502, 5.081, 10.826], ["Ni", 0.835, 3.5, 11.397], ["Si", 5.866, 1.983, 11.528], ["Si", 2.493, 1.984, 11.527], ["Ni", 2.425, 7.282, 11.553], ["Ni", 5.935, 7.28, 11.554], ["Ni", 4.179, 3.621, 11.593], ["W", 4.178, 6.24, 12.947], ["Ni", 6.182, 4.732, 13.056], ["Ni", 2.177, 4.73, 13.057], ["Si", 0.835, 6.672, 13.122], ["Si", 4.179, 2.443, 13.537], ["Si", 0.834, 2.834, 13.609], ["Ni", 6.001, 1.007, 13.696], ["Ni", 2.358, 1.007, 13.696], ["Ni", 5.751, 3.236, 15.085], ["Ni", 2.607, 3.236, 15.085], ["Si", 2.519, 5.582, 15.14], ["Si", 5.839, 5.582, 15.139], ["Ni", 4.179, 7.175, 15.165], ["Ni", 0.834, 7.18, 15.276], ["Si", 2.512, 1.1, 15.957], ["Si", 5.846, 1.099, 15.957], ["Si", 0.834, 3.013, 16.572], ["Si", 4.179, 2.987, 16.672], ["Si", 4.179, 6.083, 17.223], ["Si", 0.834, 6.089, 17.217], ["Ni", 5.861, 4.529, 17.365], ["Ni", 2.496, 4.529, 17.365], ["Ni", 4.178, 0.771, 17.5], ["Ni", 0.835, 0.806, 17.509], ["Ni", 2.5, 6.732, 18.815], ["Ni", 5.857, 6.733, 18.815], ["Ni", 0.834, 3.015, 18.869], ["Ni", 4.178, 3.011, 18.904], ["Si", 2.505, 1.43, 19.053], ["Si", 5.852, 1.43, 19.052], ["Si", 2.506, 4.526, 19.638], ["Si", 5.851, 4.526, 19.637], ["Si", 0.834, 6.453, 20.377], ["Si", 4.179, 6.45, 20.37], ["Si", 0.834, 1.988, 21.018], ["Si", 4.178, 1.983, 21.021], ["Ni", 5.851, 0.404, 21.173], ["Ni", 2.506, 0.404, 21.173], ["Ni", 0.833, 4.242, 21.212], ["Ni", 4.179, 4.242, 21.217], ["Ni", 5.85, 2.637, 22.591], ["Ni", 2.507, 2.636, 22.591], ["Ni", 0.834, 6.464, 22.643], ["Ni", 4.178, 6.463, 22.64], ["Si", 5.851, 4.889, 22.803], ["Si", 2.506, 4.889, 22.803]], "upper_crystal": {"fills_the_heights_above_A": 23.119, "vectors_A": [[-3.3447, 0.0, 0.0], [0.0, -7.5588, 0.0], [0.0, 3.4559, 3.7655]], "atoms_A": [["Ni", 7.523, 3.012, 18.885], ["Ni", 5.851, 6.738, 18.827], ["Ni", 5.851, 7.965, 21.17], ["Ni", 7.523, 4.238, 21.228], ["Si", 7.523, 6.088, 17.249], ["Si", 5.851, 4.528, 19.668], ["Si", 5.851, 4.889, 22.805], ["Si", 7.523, 6.448, 20.387]]}}, "notes_on_the_results": {"doubts": ["Few or none of the search's random starts led straight to this form, so a lower one may well exist."]}, "run_times": ["r²SCAN relaxation between two leads, in our DFT code (148 atoms): 13 s on one H200.", "r²SCAN relaxation of a bicrystal and its third vector, in our DFT code, 4 runs (112 to 224 atoms): 32 to 207 s each on 32 vCPUs (AMD EPYC, Intel Xeon).", "r²SCAN relaxation between two leads, in our DFT code (296 atoms): 1,569 s on 32 vCPUs (Intel Xeon).", "r²SCAN transmission in our DFT code (424 atoms): 606 s on one H100.", "PBEsol transmission in our DFT code (424 atoms): 453 s on one H100.", "LAK transmission in our DFT code (424 atoms): 818 s on one H100.", "r²SCAN transmission in our DFT code, 2 runs (212 atoms): 3,014 to 4,150 s each on 32 vCPUs (Intel Xeon).", "PBEsol transmission in our DFT code, 2 runs (212 atoms): 1,729 to 3,132 s each on 32 vCPUs (AMD EPYC, AMD EPYC 9755).", "LAK transmission in our DFT code, 2 runs (212 atoms): 2,851 to 4,368 s each on 32 vCPUs (AMD EPYC, AMD EPYC 9755).", "r²SCAN relaxation between two leads, in our DFT code (148 atoms): 15 s on one H100."]}